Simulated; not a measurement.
{"formula": "Bi2NiSbO8", "space_group": "Cmmm", "property": "relaxed structure and formation energy", "method": {"name": "r²SCAN+U (U = 2.4 eV on Ni)", "program": "dft", "known_error": "On oxides and halides with a U in our tests, it missed measured formation enthalpies by 0.03 eV per atom and volumes by 1% on average. Its competing phases and elements may have used any of our builds. Put on one zero, their energies agreed within 0.13 meV per atom in nine of ten, but about one magnetic run in fifty ended in another state."}, "notes": ["A learned potential took the relaxation's first steps, and DFT finished it. No distortion of lower symmetry was looked for, except any that an order of spins or orbitals brings, so the crystal may be unstable against one.", "The values with spin–orbit coupling rest on a further run, with no atom moved and the spins started along c. All the others leave it out. In our tests on four compounds of Pb, formation energies lay 0.12 eV per atom below measured enthalpies on average without the coupling, and 0.03 below with it.", "The hull is built from a list of measured and predicted phases of these elements, in the same method. Most of those were relaxed by a learned potential and then loosely by DFT, which in a few left the potential's cell as it was.", "The energies of the metals with a U, and of O₂, F₂ and Cl₂, each have a shift that is fitted to measured formation enthalpies.", "The states at the Fermi level are averaged over about 0.1 eV.", "A label such as O1 counts that element's sites, in the structure's order.", "Our list of phases has no other structure of this formula, so none was compared.", "r²SCAN+U can choose the wrong magnetic order, or give one to a crystal that really has none."], "caution": "Some of these results are doubtful; see the notes after them.", "structure": {"cell": {"a": 6.798, "b": 6.8, "c": 6.63}, "sites": [["Bi", "4k", 0, 0, 0.2437], ["Ni", "2b", 0.5, 0, 0], ["Sb", "2c", 0.5, 0, 0.5], ["O", "4i", 0, 0.2038, 0], ["O", "4j", 0, 0.2045, 0.5], ["O", "8o", 0.3158, 0, 0.2648]], "relaxed_in": "r²SCAN+U (U = 2.4 eV on Ni)", "before_relaxation": {"source": "a calculated one from the Alexandria database", "space_group": "Cmmm", "cell": {"a": 6.891, "b": 6.913, "c": 6.709}, "sites": [["Bi", "4k", 0, 0, 0.2439], ["Ni", "2b", 0.5, 0, 0], ["Sb", "2c", 0.5, 0, 0.5], ["O", "4i", 0, 0.2042, 0], ["O", "4j", 0, 0.2051, 0.5], ["O", "8o", 0.3174, 0, 0.2637]]}}, "values": {"formation_energy_eV_per_atom": -1.241, "energy_above_hull_meV_per_atom": 74, "band_gap_eV": 0.0, "states_at_fermi_level_per_eV_per_atom": 0.13, "unenhanced_sommerfeld_coefficient_mJ_per_K2_per_mol_of_atoms": 0.31, "density_g_per_cm3": 7.87, "volume_Å3_per_atom": 12.77, "magnetic_order": "antiferromagnetic", "kind_of_order_is_decided_in_this_method": false, "net_moment_μB_per_formula_unit": 0.0, "formation_energy_with_spin_orbit_eV_per_atom": -1.156, "band_gap_with_spin_orbit_eV": 0.0, "states_at_fermi_level_with_spin_orbit_per_eV_per_atom": 0.13, "dimensions_of_bonding": 3, "is_polar": false, "nearest_neighbours_Å": {"Sb–O": 2.0, "Ni–O": 2.01, "Bi–O": 2.13}, "neighbours": {"Bi": "6 O (2 at 2.13, 2 at 2.15 and 2 at 2.20 Å) [BiO₆ octahedron, angles 79 to 100°]", "Ni": "6 O (2 at 2.01 and 4 at 2.16 Å) [NiO₆ octahedron, angles 71 to 109°]", "Sb": "6 O (4 at 2.00 and 2 at 2.01 Å) [SbO₆ octahedron, angles 78 to 102°]", "O1": "1 Ni at 2.01 Å and 2 Bi at 2.13 Å", "O2": "1 Sb at 2.01 Å and 2 Bi at 2.20 Å", "O3": "1 Sb at 2.00 Å, 1 Bi at 2.15 Å and 1 Ni at 2.16 Å"}, "shortest_distances_of_other_pairs_Å": {"Bi–Bi": 3.23, "Ni–Sb": 3.32, "Bi–Ni": 3.76, "Bi–Sb": 3.8}, "lowest_mixture_of_other_formulas": [{"formula": "BiSbO4", "space_group": "C2/c", "share_of_atoms": 0.5, "formation_energy_eV_per_atom": -1.614, "structure_is_from": "the Materials Project"}, {"formula": "BiO2", "space_group": "C2/c", "share_of_atoms": 0.25, "formation_energy_eV_per_atom": -1.199, "structure_is_from": "the Materials Project"}, {"formula": "Ni7O8", "space_group": "Fm-3m", "share_of_atoms": 0.179, "formation_energy_eV_per_atom": -1.166, "structure_is_from": "our own calculations"}, {"formula": "O2", "share_of_atoms": 0.071}], "energy_above_that_mixture_meV_per_atom": 74}, "notes_on_the_results": {"notes": ["Through its 6 O, Bi shares edges with 2 Bi, and corners with 4 Ni and 4 Sb. Through its 6 O, Ni shares edges with 2 Sb, and corners with 8 Bi. Through its 6 O, Sb shares edges with 2 Ni, and corners with 8 Bi.", "The formation energy is relative to rhombohedral Bi, Ni's fitted energy, rhombohedral Sb and O₂'s fitted energy.", "The magnetic order is undecided, since the lowest states are too close to rank with confidence.", "Occupations of the d shells' natural orbitals, out of 1 for each spin, with U = 2.4 eV on Ni: Ni, majority 1.00, 0.99 × 3, 0.98 and minority 1.00, 0.99 × 2, 0.15, 0.11.", "The electrons with a U may settle in several states, and this is the lowest that a search found in this cell.", "The crystal comes out as a metal with its U, which suits insulators: a U favours moments, and an order of charges or orbitals that would open a gap can be missed."]}, "run_times": {"relaxation_and_ground_state": ["The learned potential PET-OMat, first guess at the structure, which DFT may not use (12 atoms): 22 s on 4 vCPUs (AMD EPYC).", "r²SCAN+U single point, 10 runs: from 10 s (12 atoms, 108 k-points, light settings) to 23 s (24 atoms, 54 k-points, spin-polarised, light settings) on 4 vCPUs (AMD EPYC), summing to 2.7 min.", "r²SCAN+U single point, 7 runs (spin-polarised): from 9 s (24 atoms, 72 k-points, light settings) to 27 s (24 atoms, 288 k-points) on 16 vCPUs (AMD EPYC), summing to 1.8 min.", "r²SCAN+U search for the lowest filling of the orbitals, 2 runs (spin-polarised, light settings): 20 s (24 atoms, 16 k-points) and 23 s (12 atoms, 3×3×3 k-mesh) on 4 vCPUs (AMD EPYC).", "r²SCAN+U relaxation (12 atoms, 256 k-points, spin-polarised, 6 steps): 23 s on 16 vCPUs (AMD EPYC).", "r²SCAN+U single point with band energies (24 atoms, 288 k-points, bands at 166 k-points, spin-polarised): 60 s on 16 vCPUs (AMD EPYC).", "r²SCAN+U single point with density of states (24 atoms, 72 k-points, 576-point k-mesh for the density of states, spin-polarised): 35 s on 16 vCPUs (AMD EPYC).", "r²SCAN+U+SOC single point with density of states (24 atoms, 72 k-points, 576-point k-mesh for the density of states): 1.8 min on 16 vCPUs (AMD EPYC).", "Together these used 1.7 vCPU-hours."]}}